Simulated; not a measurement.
{"formula": "SrNi2Sn", "space_group": "Pmma", "property": "plasma frequency and Fermi velocity", "method": {"name": "r²SCAN", "program": "The DFT code and BoltzTraP2 26.3.1", "known_error": "In our tests on 28 metals, its plasma frequencies missed the measured ones by 13% in the median and were mostly too high, most of all in the magnets Fe and FeSn, at 1.7 and 2.6 times the measured."}, "notes": ["BoltzTraP2 interpolated the bands from 1404 irreducible k-points. The sums over the Fermi surface are at 300 K, without spin–orbit coupling. The plasma frequency is Drude's, unscreened. All electrons are taken to have one mean free path λ, which isn't calculated. Correlations that make electrons heavier are left out."], "caution": "The crystal's structure or ground state is in some doubt; see the notes after the results.", "values": {"plasma_frequency_eV": 3.43, "rms_fermi_velocity_1e5_m_per_s": 3.39, "resistivity_times_mean_free_path_1e-16_ohm_m2": 15.6, "lowest_plasma_frequency_eV": 3.23, "highest_plasma_frequency_eV": 3.57, "resistivity_times_mean_free_path_along_best_axis_1e-16_ohm_m2": 13.8, "resistivity_times_mean_free_path_along_worst_axis_1e-16_ohm_m2": 18.6}, "structure": {"cell": {"a": 5.401, "b": 4.033, "c": 7.449}, "sites": [["Sr", "2e", 0.25, 0, 0.3029], ["Ni", "2b", 0, 0.5, 0], ["Ni", "2e", 0.25, 0, 0.9152], ["Sn", "2f", 0.25, 0.5, 0.704]], "relaxed_in": "r²SCAN", "starting_structure": "a calculated one from the Alexandria database"}, "ground_state": {"method": "r²SCAN", "program": "dft", "energy_above_hull_meV_per_atom": 119, "magnetic_order": "none"}, "notes_on_the_results": {"notes": ["The plasma frequency is 3.57 eV along a, 3.48 along b and 3.23 along c, with a root mean square of 3.43. On their own k-mesh, these sums have 0.80 states per eV and atom at the Fermi level.", "The resistivity times λ is 13.8 × 10⁻¹⁶ Ω m² along b, 15.0 along a and 18.6 along c, with a harmonic mean of 15.6.", "The remaining notes are on the crystal's structure and ground state.", "Another structure of this formula, one built by analogy with a form of SrNi₂Ge, in space group P6_3/mmc, lies 43 meV per atom below the crystal."]}, "run_times": {"this_property": ["r²SCAN single point with band energies (8 atoms, 280 k-points, bands at 90 k-points): 34 s on 4 vCPUs (Intel Xeon).", "r²SCAN single point with band energies, 6 runs (8 atoms, 280 k-points): from 14 s (bands at 224 k-points) to 38 s (bands at 1,404 k-points) on 16 vCPUs (Intel Xeon), summing to 2.2 min.", "BoltzTraP2, band interpolation and Boltzmann transport, 4 runs (8 atoms, 8 bands): from 4 s (90 irreducible k-points) to 14 s (1,404 irreducible k-points) on 4 vCPUs (AMD EPYC), summing to 33 s.", "Together these used 39 vCPU-minutes."]}}